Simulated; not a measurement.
{"formula": "BaSi4O9", "space_group": "P321", "property": "point defect", "of": {"defect": "interstitial Ba"}, "method": {"name": "r²SCAN supercell at one k-point, searched from several starting structures in PBEsol, relaxed in VASP, given its energies by single points in our DFT code, corrected for its size, and set against HSE06's band edges", "program": "VASP 6.6.1 for the supercells' structures, with our DFT code for their energies, our DFT code for the band edges and the permittivity, and pydefect 0.10.1 for the correction", "known_error": "This sort of defect wasn't checked systematically, but donors' levels deeper than 0.1 eV were 0.4 eV from measured ones on average, and anion vacancies' 0.6 eV; formation energies were 0.5 eV off for Schottky and Frenkel pairs, nearly all in halides, and a like calculation of neutral oxygen vacancies was 0.8 eV off. All those tests but the oxygen vacancies' had VASP's energies for the supercells, and not our DFT code's. The cells weren't relaxed again in our DFT code, which would usually change the energies only slightly. A capture's relaxation and emission peak are more sensitive to that."}, "notes": ["Charges from +2 to 0 were calculated, in a supercell of 126 atoms whose images lie 11.3 Å apart. There, at one mean-value k-point, away from Γ, VASP relaxed six defect structures with PBEsol, and then, with r²SCAN, the best at each charge that the defect held. A relaxation stops, often at its first step in the second functional, once it is predicted to gain under 4 meV more in the first or 8 meV in the second, and that gain is counted. One that runs out of steps may have up to 50 meV left. The size correction (after Kumagai and Oba) uses a static permittivity of 8.3 to 9.2 by axis.", "Only its likeliest places were calculated, so a lower one may have been missed. Only the nearest neighbours are listed, so longer bonds may be left out. HSE06 often makes so wide a gap too narrow, by a few tenths of an eV or, in the widest, by over 2 eV, so levels may lie further from one edge or both than is given, and one just inside the true gap may be missed. The edges' error also passes into the formation energies of charged states, and of those with a shallow or localised carrier.", "The remaining notes are on the crystal's structure and ground state.", "The measured crystal that matches it was made under high pressure, and may be only metastable at normal pressure.", "A real form can lie above another if it is made at high pressure or temperature. DFT can also misrank two forms, as r²SCAN puts rutile above anatase, and hcp Co above bcc.", "The gap in r²SCAN is typically 20 to 30% too narrow, by our tests."], "caution": "Some of these results are doubtful; see the notes after them.", "values": {"host_band_gap_eV": 6.45, "stable_charges": [2, 1, 0], "further_charges_may_be_stable": true, "transition_levels": [{"charges": "+2/+1", "above_valence_band_eV": 4.83, "below_conduction_band_eV": 1.62}, {"charges": "+1/0", "above_valence_band_eV": 6.2, "below_conduction_band_eV": 0.25}], "formation_energy_with_fermi_level_at_valence_band_top_eV": {"+2": -3.37, "+1": 1.46, "0": 7.67}, "formation_energy_with_fermi_level_in_mid_gap_eV": 3.08, "growth_for_these_energies": {"favours_the_defect": "most", "chemical_potentials_from_elements_at_0_K_eV": {"Ba": -2.74}, "in_equilibrium_with": ["the phases into which the crystal would decompose, in its place", "elemental Si", "solid SiO₂ from the Materials Project", "solid BaSi₂O₅ from the Materials Project"]}, "opposite_growth": {"chemical_potentials_from_elements_at_0_K_eV": {"Ba": -6.17}, "in_equilibrium_with": ["the phases into which the crystal would decompose, in its place", "O₂ gas at 1000 K and 1 bar", "solid SiO₂ from the Materials Project", "solid BaSi₂O₅ from the Materials Project"], "adds_to_formation_energy_eV": 3.43}, "unpaired_electrons": {"+2": 0, "+1": 1, "0": 0}, "capture_of_a_carrier": {"charge_before": 1, "captures": "hole", "zero_phonon_line_eV": 4.83, "relaxation_energy_eV": 0.42, "mean_phonon_energy_meV": 83, "huang_rhys_factor": null, "classical_barrier_to_nonradiative_capture_eV": null, "emission_peak_if_radiative_eV": 4.42, "emission_width_at_300_K_eV": 0.45}}, "structure": {"cell": {"a": 11.266, "c": 4.487}, "sites": [["Ba", "3e", 0.3343, 0, 0], ["Si", "1a", 0, 0, 0], ["Si", "2d", "1/3", "2/3", 0.9032], ["Si", "3f", 0.8188, 0, 0.5], ["Si", "6g", 0.1477, 0.6649, 0.4125], ["O", "3f", 0.5289, 0, 0.5], ["O", "6g", 0.0713, 0.1491, 0.7657], ["O", "6g", 0.1114, 0.7863, 0.33], ["O", "6g", 0.186, 0.6018, 0.1308], ["O", "6g", 0.2586, 0.7406, 0.6759]], "relaxed_in": "r²SCAN", "starting_structure": "a measured one from the Crystallography Open Database"}, "ground_state": {"method": "r²SCAN", "program": "our DFT code", "energy_above_hull_meV_per_atom": 30, "magnetic_order": "none"}, "notes_on_the_results": {"notes": ["Aligned by the mean electrostatic potential, HSE06's valence-band top lies 0.86 eV below r²SCAN's, and its conduction-band bottom 0.31 eV above r²SCAN's, whose gap is 5.29 eV with the supercell's settings. Unless it is said below, a deep level stays put while those edges move, so its depth changes by that edge's shift.", "The formation energies and levels are from single points in our DFT code with r²SCAN, at the same k-point, on the structures that VASP relaxed: the perfect cell's and the defect's at charges of +2, +1 and 0. The elements' energies are our DFT code's too, as the chemical potentials are. The structures, the spins, the orbitals that decide which states count and the relaxation that follows a capture are VASP's. So are r²SCAN's own gap and band edges above, and the energy by which the perfect crystal traps a carrier, which therefore compares only roughly with the energies here.", "At a charge of +2, it has 7 O at 2.50 to 2.75 Å, and 2 Ba atoms have moved 0.9 to 1.0 Å away from it. At a charge of +1, with one unpaired electron and 97% of the atoms' spin on four Ba, it has 7 O at 2.53 to 2.78 Å, and 2 Ba atoms have moved 0.9 to 1.0 Å away from it. At a charge of 0, it has 7 O at 2.51 to 2.81 Å, and 2 Ba atoms have moved 1.0 Å away from it.", "These energies put the crystal 30 meV per atom above its competing phases of other formulas, which is within the functional's error, so it is taken as level with them, which narrows the chemical potentials' range or fixes them. From its element at 0 K, whatever else that would form, it costs 2.74 eV less.", "At a charge of +1 the defect can capture a hole from the valence-band top, which frees 4.83 eV. The atoms then move, by 1.1 amu^½ Å in mass-weighted distance, and give 0.42 eV to phonons, so the emission peaks at 4.42 eV. Of that relaxation, 0.26 eV is the correction for the cell's size, mostly for the ions' polarisation beyond it. The motion and its forces are only those within the cell. By the forces that set off that motion, the phonons' mean energy is 83 meV. That makes the band 0.44 eV wide at half its height in the cold, and 0.45 eV at 300 K. The classical barrier to capture and the Huang–Rhys factor are too sensitive to the small forces that were left on the initial structure to be given. Any error in HSE06's gap passes into these energies. Stiff modes rule the phonons' mean energy, so a Huang–Rhys factor made from it would be a lower bound. The hole is taken from its band's edge, though by this method it first traps itself in this crystal, by 0.83 eV, which would lower the zero-phonon line by as much. In our tests in GaN, this method's emission peaks were 0.15 to 0.9 eV too low.", "No run was made at a negative charge, since the search stops where PBEsol shows no level of the defect's own for more electrons, so such a state isn't ruled out.", "O₂ is taken as no richer than at 1000 K and 1 bar, and all else is at 0 K. With the Fermi level less than 1.69 eV above the valence-band top its energy is below zero, so it would form until it had pushed the Fermi level back.", "The remaining notes are on the crystal's structure and ground state.", "The crystal's relaxation began in space group P3 with 42 atoms in the primitive cell, and ended within 0.03 Å of the higher symmetry of space group P321.", "Another structure of this formula, one from the Materials Project in space group P-6c2, lies 21 meV per atom below the crystal."]}, "run_times": {"this_property": ["Our DFT code, r²SCAN single point, 5 runs: from 67 s (42 atoms, 20 k-points) to 3.9 min (127 atoms, 1 k-point, charged cell) on 4 vCPUs, summing to 12 min.", "Our DFT code, HSE06 single point with band energies (42 atoms, 20 k-points, bands at 1 k-point): 3.0 min on 16 vCPUs (AMD EPYC).", "Our DFT code, r²SCAN single point with band energies (42 atoms, 45 k-points, bands at 4 k-points): 14 s on 16 vCPUs (AMD EPYC).", "Our DFT code, r²SCAN DFPT Γ-point phonons, permittivity and Born charges with their ground state (42 atoms, 20 k-points, further k-points of its own for the field's response): 2.5 min on 16 vCPUs (AMD EPYC).", "pydefect, finite-size charge corrections, 8 runs: 2 to 4 s each on 4 vCPUs, summing to 23 s.", "Its runs, timed or not, include those on the perfect crystal, and any on an element, but not those behind its hull of competing phases."]}}